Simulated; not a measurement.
{"formula": "KZnF3", "space_group": "Pm-3m", "property": "Seebeck coefficient against doping and temperature", "of": {"carriers": "holes"}, "method": {"name": "Boltzmann equation at a constant relaxation time, on HSE06's bands with spin–orbit coupling, as our own script fitted them to its levels and r²SCAN's", "program": "The DFT code and BoltzTraP2 26.3.1", "known_error": "In our only tests with gaps over 1 eV in r²SCAN, on three oxides and TiCoSb, whose gaps reach 2.2 eV, it fell short of all 14 measured coefficients, typically by a third."}, "notes": ["BoltzTraP2 interpolated the bands from 121 k-points that symmetry leaves distinct, and misses further points near the edges by about 2 meV.", "Each mass is that of one parabolic band with as many holes and the same conductivity or Seebeck coefficient.", "While one sign of carrier conducts, the coefficient depends on how the relaxation time changes with energy, and not on its length. The second set of values has scattering in proportion to the density of states, which in doped crystals missed measurements by more, nearly always falling short, and sometimes had the wrong sign.", "Doping only moves the Fermi level in the static crystal's bands, which is crude at 10²¹ per cm³. Phonon drag and polarons are left out, and whether the crystal can be so doped or so heated isn't calculated.", "The remaining notes are on the crystal's structure and ground state.", "The gap of a halide in r²SCAN is typically 25 to 35% too narrow, by our tests."], "caution": "Some of these results are doubtful; see the notes after them.", "values": {"net_doping_per_cm3": [1e+18, 1e+19, 1e+20, 1e+21], "seebeck_coefficient_microvolt_per_K": {"300 K": [718, 520, 321, 125], "600 K": [774, 575, 377, 178], "900 K": [805, 607, 408, 210]}, "seebeck_coefficient_with_scattering_by_density_of_states_microvolt_per_K": {"300 K": [716, 518, 320, 126], "600 K": [774, 575, 377, 178], "900 K": [805, 607, 408, 209]}, "conductivity_over_relaxation_time_1e18_per_ohm_m_s": {"300 K": [0.023, 0.23, 2.3, 23], "600 K": [0.022, 0.22, 2.2, 22], "900 K": [0.022, 0.22, 2.2, 21]}, "fermi_level_below_the_valence_band_top_eV": {"300 K": [-0.16, -0.1, -0.04, 0.04], "600 K": [-0.36, -0.24, -0.12, 0.02], "900 K": [-0.58, -0.4, -0.22, -0.02]}, "conductivity_mass_in_electron_masses": {"300 K": [1.2, 1.2, 1.2, 1.2], "600 K": [1.3, 1.3, 1.3, 1.3], "900 K": [1.3, 1.3, 1.3, 1.3]}, "seebeck_mass_in_electron_masses": {"300 K": [5.7, 5.7, 5.6, 4.8], "600 K": [4.4, 4.4, 4.3, 4.0], "900 K": [3.7, 3.7, 3.7, 3.5]}, "highest_power_factor_over_relaxation_time_1e10_W_per_m_K2_s": {"300 K": 39, "600 K": 70, "900 K": 93}, "doping_at_that_power_factor_per_cm3": {"300 K": 6e+20, "600 K": 1e+21, "900 K": 1e+21}, "seebeck_coefficient_at_that_power_factor_microvolt_per_K": {"300 K": 170, "600 K": 178, "900 K": 210}, "gap_of_these_bands_eV": 6.35}, "structure": {"cell": {"a": 4.046}, "sites": [["K", "1a", 0, 0, 0], ["Zn", "1b", 0.5, 0.5, 0.5], ["F", "3c", 0, 0.5, 0.5]], "relaxed_in": "r²SCAN", "starting_structure": "a measured one from the Crystallography Open Database"}, "ground_state": {"method": "r²SCAN", "program": "dft", "energy_above_hull_meV_per_atom": 0, "magnetic_order": "none"}, "notes_on_the_results": {"notes": ["The bands are r²SCAN's, corrected by a fit to HSE06's own levels at 58 k-points. Near the edges the fit misses a point that is left out of it by about 1 meV, on average.", "The bands have a gap of 6.35 eV, against a gap of 4.63 eV in r²SCAN with spin–orbit coupling.", "Within 0.3 eV of their top, the valence bands have maxima at R (one valley, shared by 2 bands). Valleys with a barrier of under 15 meV between them count as one.", "The highest power factor is sought among the dopings of 10¹⁷ to 10²¹ per cm³ that give the coefficient the carriers' own sign, and leave the Fermi level within 0.5 eV of the gap. At 600 and 900 K it is still rising at one of those limits."]}, "run_times": {"this_property": ["r²SCAN+SOC single point with band energies, 5 runs (5 atoms, 128 k-points): from 7 s (bands at 35 k-points) to 15 s (bands at 103 k-points) on 4 vCPUs, summing to 45 s.", "Gaussian-process model of a hybrid's correction to the bands, 3 runs: 1 to 2 s each on 4 vCPUs (AMD EPYC), summing to 5 s.", "HSE06+SOC single point with band energies, 2 runs (5 atoms, 5×5×5 k-mesh, light settings): 21 s (bands at 20 k-points) and 25 s (bands at 28 k-points) on 16 vCPUs (AMD EPYC).", "BoltzTraP2, band interpolation and Boltzmann transport (5 atoms, 3 bands, 121 irreducible k-points): 7 s on 4 vCPUs (AMD EPYC).", "BoltzTraP2, band interpolation and search for valleys (5 atoms, 3 bands, 121 irreducible k-points): 4 s on 4 vCPUs (AMD EPYC).", "Together these used 16 vCPU-minutes."]}}